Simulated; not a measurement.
{"formula": "Ti5NbSb2", "space_group": "P-4m2", "property": "surface energy and work function", "of": {"face": "(0 0 1)", "termination": "half a plane of Ti, with Sb at 1.27 Å beneath it as cut"}, "method": {"name": "r²SCAN on a slab", "program": "dft"}, "notes": ["The cut leaves half of one plane on each side, and a face that ends in a whole plane can have very different values.", "The cut breaks 29.1 Ti–Ti (3.22 to 3.29 Å), 21.8 Ti–Sb (2.91 to 2.93 Å) and 3.6 Ti–Nb (2.61 Å) bonds per nm², for the two new faces together.", "The slab is bare and stoichiometric. A learned potential (PET-OMat) chose its cut and starting positions, from which r²SCAN relaxed it.", "The values leave out spin–orbit coupling.", "The remaining notes are on the crystal's structure and ground state.", "r²SCAN can give a metal moments that are too large, or that the real one lacks, and can choose the wrong order."], "caution": "Some of these results are doubtful; see the notes after them.", "structure": {"cell": {"a": 5.242, "c": 5.225}, "sites": [["Ti", "1a", 0, 0, 0], ["Ti", "4k", 0.2476, 0.5, 0.2591], ["Nb", "1d", 0, 0, 0.5], ["Sb", "2g", 0, 0.5, 0.7568]], "relaxed_in": "r²SCAN", "starting_structure": "a calculated one from the Open Quantum Materials Database", "slab": {"atoms": 32, "thickness_A": 10.4, "surface_cell": {"a": 7.41, "b": 7.41, "gamma": 90.0}}}, "values": {"surface_energy_J_per_m2": null, "work_function_eV": null}, "ground_state": {"method": "r²SCAN", "program": "dft", "energy_above_hull_meV_per_atom": 0, "magnetic_order": "ferromagnetic"}, "notes_on_the_results": {"notes": ["The slab, or the cell that it's set against, may not have kept the crystal's state of spins and orbitals. So its figures are unreliable, and none is given as a value."], "on_the_method": {"known_error": "None applies, since it gives no value."}}, "run_times": {"this_property": ["The learned potential PET-OMat, first guess at the structure, which DFT may not use (8 atoms): 10 s on 4 vCPUs (AMD EPYC).", "The learned potential PET-OMat, screening and relaxations of candidate slabs, 3 runs (at most 96 atoms): from 41 s (1 face) to 3.2 min (12 faces) on 16 vCPUs (AMD EPYC), summing to 4.7 min.", "r²SCAN relaxation in a fixed cell, 7 runs (spin-polarised, cell with vacuum): from 95 s (16 atoms, 49 k-points, 5 steps) to 12 min (48 atoms, 21 k-points, 5 steps) on 16 vCPUs, summing to 33 min.", "r²SCAN single point, 13 runs (spin-polarised): from 36 s (8 atoms, 1,573 k-points) to 9.1 min (32 atoms, 64 k-points, cell with vacuum) on 16 vCPUs, summing to 43 min.", "Together these used 22 vCPU-hours.", "These runs were for 7 cuts of its faces together."]}}